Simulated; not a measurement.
{"formula": "LiH2SeI", "space_group": "Pmma", "property": "orbital make-up of the electronic states", "method": {"name": "r²SCAN+rVV10, with Löwdin's projections of the states", "program": "our DFT code", "known_error": "In our tests on 61 crystals, our DFT code and VASP agreed within 0.05 eV on a centre and 1 point on a share nine times in ten, but another choice of orbitals often changes a share by 10 to 60% of itself, and typically moves a centre by 0.1 eV, or by 0.3 for an early metal's d and 0.7 for a metal's p."}, "notes": ["Our DFT code projects the states on free atoms' orbitals, made orthogonal by Löwdin's method, and our own script averages over energy, so counts and shares are approximate.", "A shell's centre is the mean energy of the middle 80% of its filled states, over all its element's atoms, and its marks are the means around their 10% and 90% points. Its count includes its share of the bonds, so a formally empty shell has one too.", "Energies are from the valence-band top, and states are counted down to −12 eV, or −17 for Se 4p and I 5p. A shell may have gaps between its marks, so its centre is a mean and needn't be a level. Weight in a distant band can pull a mark far out, and the centre too.", "The shares of the highest filled and the lowest empty state are means over any states that are degenerate with them. Those within 0.3 eV can differ, since a flatter band nearby can outweigh that state.", "The rest of the states lies in shells that aren't named, such as most elements' outer s, or in no orbital, as between the atoms. Most metals' empty p shells aren't projected on, so their neighbours' counts and shares take in part of that weight.", "These states are calculated without spin–orbit coupling, which would split I 5p and Se 4p.", "The remaining notes are on the crystal's structure and ground state.", "The gap in r²SCAN+rVV10 is typically 20 to 30% too narrow, by our tests.", "With spin–orbit coupling a gap in r²SCAN+rVV10 is usually too narrow, so it needn't be nearer the real one than the gap without."], "values": {"filled_shells": {"H 1s": {"electrons_per_atom": 0.7, "centre_eV": -4.85, "lower_mark_eV": -5.7, "upper_mark_eV": -3.4}, "Se 4p": {"electrons_per_atom": 4.4, "centre_eV": null, "lower_mark_eV": null, "upper_mark_eV": -0.5}, "I 5p": {"electrons_per_atom": 5.6, "centre_eV": -1.0, "lower_mark_eV": -2.2, "upper_mark_eV": -0.2}}, "shares_within_0.3_eV_of_the_valence_band_top_percent": {"I 5p": 78, "Se 4p": 20, "the rest": 1}, "shares_within_0.3_eV_of_the_conduction_band_bottom_percent": {"Se 4p": 41, "H 1s": 41, "I 5p": 1, "the rest": 16}, "shares_of_the_highest_filled_state_percent": {"I 5p": 79, "Se 4p": 19, "the rest": 2}, "shares_of_the_lowest_empty_state_percent": {"Se 4p": 42, "H 1s": 41, "the rest": 16}}, "structure": {"cell": {"a": 7.297, "b": 4.261, "c": 6.673}, "sites": [["Li", "2a", 0, 0, 0], ["H", "4k", 0.25, 0.2453, 0.4625], ["Se", "2e", 0.25, 0, 0.3063], ["I", "2f", 0.25, 0.5, 0.8438]], "relaxed_in": "r²SCAN+rVV10", "starting_structure": "a calculated one, made by putting other elements into a structure from the Materials Project or the Crystallography Open Database and relaxing it with the learned potential PET-OMat"}, "ground_state": {"method": "r²SCAN+rVV10", "program": "our DFT code", "energy_above_hull_meV_per_atom": 22, "magnetic_order": "none"}, "notes_on_the_results": {"notes": ["Part of Se 4p lies far down, among the s bands, which pull its lower mark down to −5.3 eV, and can pull its centre too, which comes out at −2.86 eV, so neither is given as a value."]}, "run_times": {"this_property": ["Our DFT code, r²SCAN+rVV10 single point with density of states (10 atoms, 96 k-points, 936-point k-mesh for the density of states): 16 s on 16 vCPUs (Intel Xeon)."]}}